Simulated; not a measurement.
{"formula": "LiNpSn2Cl8", "space_group": "P-1", "property": "Bader charges", "method": {"name": "r²SCAN+U (U = 1 eV on Np), with Bader's analysis of the density", "program": "our DFT code", "known_error": "In our tests on over 100 crystals, our DFT code's and VASP's mean charges of an element differed by 0.01 e in the median, and by about 0.3 e at most, in perchlorates, where our DFT code's match a calculation with all the electrons."}, "notes": ["Sites are numbered by element in the order of the structure's list, and are given only where an element's atoms differ by 0.05 e or more.", "A Bader charge is not an oxidation state: in a salt it's usually smaller, and in an alloy it also counts how the atoms share the space.", "Our own script averages the atoms' charges, and gives any maximum of the density on a bond between two like atoms of a non-metal or metalloid to those atoms.", "The values leave out spin–orbit coupling.", "The remaining notes are on the crystal's structure and ground state.", "The ground state's moments on neptunium are the spins alone, without the orbital moments that spin–orbit coupling brings. The real moments on neptunium, and their order, may be quite different, or they may vanish.", "With spin–orbit coupling a gap in r²SCAN+U is usually too narrow, so it needn't be nearer the real one than the gap without.", "r²SCAN+U can choose the wrong magnetic order, or give one to a crystal that really has none."], "caution": "The crystal's structure or ground state is in some doubt; see the notes after the results.", "structure": {"cell": {"a": 6.401, "b": 6.322, "c": 8.674, "alpha": 91.33, "beta": 87.12, "gamma": 91.03}, "sites": [["Li", "1a", 0, 0, 0], ["Np", "1b", 0, 0, 0.5], ["Sn", "2i", 0.4986, 0.5185, 0.7649], ["Cl", "2i", 0.1632, 0.8428, 0.7628], ["Cl", "2i", 0.2839, 0.8543, 0.2688], ["Cl", "2i", 0.2412, 0.3573, 0.5456], ["Cl", "2i", 0.2587, 0.3389, 0.9704]], "relaxed_in": "r²SCAN+U (U = 1 eV on Np)", "starting_structure": "a calculated one from the Alexandria database"}, "values": {"mean_charges_e": {"Li": 0.93, "Np": 2.13, "Sn": 1.36, "Cl": -0.72}, "charges_of_unlike_sites_e": {"Cl1": -0.76, "Cl2": -0.72, "Cl3": -0.71, "Cl4": -0.69}, "mean_basin_volumes_Å3": {"Li": 4.4, "Np": 21.6, "Sn": 24.0, "Cl": 33.9}}, "ground_state": {"method": "r²SCAN+U", "program": "our DFT code", "energy_above_hull_meV_per_atom": 68, "magnetic_order": "ferromagnetic", "kind_of_order_is_decided_in_this_method": false}, "notes_on_the_results": {"notes": ["The remaining notes are on the crystal's structure and ground state.", "The crystal's relaxation moved far from the starting structure.", "The magnetic order is undecided, since the lowest states are too close to rank with confidence.", "The gap depends on the order: in r²SCAN+U and on the same k-points, another state, with opposed spins and no net moment, has a gap that is 0.08 eV wider."]}, "run_times": {"this_property": ["Our DFT code, r²SCAN+U single point with Bader charges (12 atoms, 108 k-points, spin-polarised): 30 s on 16 vCPUs (AMD EPYC)."]}}